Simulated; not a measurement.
{"formula": "NaLi2PS4", "space_group": "I-42m", "property": "electric field gradients and quadrupole couplings", "method": {"name": "r²SCAN", "program": "dft", "known_error": "In our tests on 74 crystals, 83 quadrupole couplings of various elements lay typically 10% from the measured ones, and within 25% four times in five, though small ones can be far off."}, "notes": ["The gradients are for atoms at rest. Vzz is the tensor's principal value of largest size. A coupling is the size of eQVzz/h, for the isotope's tabulated quadrupole moment Q (Stone, IAEA, INDC(NDS)-0833, 2021).", "The remaining notes are on the crystal's structure and ground state.", "The gap in r²SCAN is typically 20 to 30% too narrow, by our tests."], "values": {"sites": {"Na": {"Vzz_1e21_V_per_m2": 0.45, "asymmetry": 0.0, "Vzz_axis": "along c", "isotope": "23Na", "quadrupole_coupling_size_MHz": 1.13, "highest_NQR_line_MHz": 0.567}, "Li": {"Vzz_1e21_V_per_m2": 0.124, "asymmetry": 0.0, "isotope": "7Li", "quadrupole_coupling_size_MHz": 0.12, "highest_NQR_line_MHz": 0.06}, "P": {"Vzz_1e21_V_per_m2": 0.192, "asymmetry": 0.0}, "S": {"Vzz_1e21_V_per_m2": 19.6, "asymmetry": 0.02, "isotope": "33S", "quadrupole_coupling_size_MHz": 32.9, "highest_NQR_line_MHz": 16.4}}}, "structure": {"cell": {"a": 6.263, "c": 8.149}, "sites": [["Na", "2a", 0, 0, 0], ["Li", "4d", 0, 0.5, 0.25], ["P", "2b", 0, 0, 0.5], ["S", "8i", 0.1914, 0.1914, 0.3584]], "relaxed_in": "r²SCAN", "starting_structure": "a calculated one, made by putting other elements into a structure from the Materials Project or the Crystallography Open Database and relaxing it with the learned potential PET-OMat"}, "ground_state": {"method": "r²SCAN", "program": "dft", "energy_above_hull_meV_per_atom": 0, "magnetic_order": "none"}, "run_times": {"this_property": ["r²SCAN single point with electric field gradients (8 atoms, 6×6×6 k-mesh): 11 s on 4 vCPUs (Intel Xeon)."]}}